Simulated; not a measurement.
{"formula": "Mg5Ir3", "space_group": "Cmmm", "property": "optical response and colour of a metal", "method": {"name": "r²SCAN", "program": "dft", "known_error": "In our tests on 21 metals, its reflectance near 633 nm missed the measured one by 4 percentage points in the median, but by 19 to 28 in copper, TiN and AuAl₂, and in an earlier test by 38 in VN."}, "notes": ["The spectrum is that of independent particles, without local fields or spin–orbit coupling. The free electrons' damping isn't calculated, but taken as 0.1 eV. The transitions between bands are smeared by 0.1 eV, and their lifetimes, which would smooth peaks and dips, are left out.", "A reflectance is a flat surface's at normal incidence, and the colour is that of its mirror reflection in daylight. They and ε are means over polarisations. The film is free-standing and has that mean ε, and the sunlight is AM1.5G. The sphere is far smaller than the wavelength, and a value for a range is a mean over photon energy.", "The lowest plasmon is taken as the first energy at which ε₁ rises through zero with an ε₂ under 2, or under 5 if that zero is sharp. The strongest peak of energy loss can lie far higher. Over 8 eV ε₁ often grazes zero, so the plasmon can be many eV wide, and another zero could have counted. Its energy hasn't been tested against measurement."], "values": {"unscreened_plasma_energy_of_free_electrons_eV": 4.53, "least_unscreened_plasma_energy_over_polarisations_eV": 3.19, "polarisation_of_plasmon_and_onset": "along b", "lowest_plasmon_eV": 14.79, "interband_onset_eV": null, "reflectance_percent": {"450 nm": 58, "550 nm": 62, "633 nm": 67, "650 nm": 67}, "permittivity_at_633_nm": {"ε1": -11, "ε2": 20}, "interband_ε2": {"0.5 eV": 58, "0.75 eV": 51, "1 eV": 45, "1.25 eV": 37, "1.5 eV": 26, "2 eV": 19, "3 eV": 7.4, "5 eV": 4.6}, "plasmonic_quality_−ε1/ε2_at_633_nm": 0.53, "colour_CIELAB": {"L*": 84, "a*": 0, "b*": 5, "C*": 5}, "sunlight_absorbed_by_an_opaque_piece_percent": 34, "daylight_through_a_10_nm_film_percent": 25, "width_of_hyperbolic_range_eV": 0.0, "absorption_of_a_small_sphere_in_water_um2_per_um3": {"400 to 700 nm": 23, "700 to 1350 nm": 3.8}, "mean_interband_ε2_from_800_to_2500_nm": 43}, "structure": {"cell": {"a": 6.372, "b": 8.843, "c": 4.434}, "sites": [["Mg", "2a", 0, 0, 0], ["Mg", "4e", 0.25, 0.25, 0], ["Mg", "4h", 0.273, 0, 0.5], ["Ir", "2b", 0.5, 0, 0], ["Ir", "4j", 0, 0.2391, 0.5]], "relaxed_in": "r²SCAN", "starting_structure": "a calculated one from the Alexandria database"}, "ground_state": {"method": "r²SCAN", "program": "dft", "energy_above_hull_meV_per_atom": 70, "magnetic_order": "none"}, "notes_on_the_results": {"notes": ["The free electrons' plasma energy is 4.53 eV (3.2 along a, 5.1 along b and 5.0 along c). The plasmon is given for light polarised along b, where the crystal conducts best. That polarisation's ε₁ first rises through zero at 3.44 eV, but with an ε₂ of 7.0 that is too damped to count as a plasmon. The lowest zero that is sharp, or has little loss, is the plasmon at 14.79 eV.", "For light polarised along b, the ε₂ of the transitions between bands is already over 1 at 0.3 eV, the lowest energy that is looked at, so no onset is given. A clear window, in which it stays under 1 just above the plasmon, is looked for only where the plasmon lies under 5 eV.", "At 633 nm, depending on the polarisation, it reflects 68% along a, 67% along b and 65% along c, a contrast of 3 points.", "The absorption of a small sphere of it in water has no strong, clear peak between 0.5 and 5 eV, but rises to 100 μm² per μm³ by 5 eV. The sphere's plasmon needs ε₁ near −3.5 and a small ε₂.", "From 0.54 eV to 1.77 eV, ε₁ is negative for one polarisation and positive for another, and that is the widest of several such stretches. But to count as hyperbolic it has to be larger in size than ε₂ in both, and no such range is 0.05 eV wide. Within that stretch it comes nearest at 0.88 eV, where ε is 19 + 41i along a, −33 + 54i along b and −23 + 56i along c."]}, "run_times": {"this_property": ["r²SCAN single point with independent-particle optics (8 atoms, 490 k-points, 245-point k-mesh for the optics, 107 bands, k·p interpolation between the k-points): 56 s on 4 vCPUs (AMD EPYC)."]}}